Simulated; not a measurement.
{"formula": "Ti2ON2", "space_group": "P1", "property": "effective masses", "method": {"name": "r²SCAN without spin–orbit coupling or phonons, as the bare bands' conductivity masses, averaged over each edge's carriers at 300 K", "program": "The DFT code and BoltzTraP2 26.3.1", "known_error": "In our tests against HSE06 with spin–orbit coupling, r²SCAN's mean masses were 8% off for the electrons of 12 semiconductors and 13% off for the holes of nine, which were mostly too light."}, "notes": ["A carrier's mass is the harmonic mean over directions.", "The distance to the next band is the least at one k-point, among the states within 0.1 eV of the edge.", "Coordinates of k are in the reciprocal axes of the conventional cell.", "The remaining notes are on the crystal's structure and ground state.", "The gap in r²SCAN is typically 20 to 30% too narrow, by our tests."], "values": {"electron_mass_mₑ": 0.97, "electron_masses_by_direction_mₑ": {"at 10° from the normal to the ab plane": 0.87, "at 17° from b": 0.97, "at 5° from a": 1.1}, "electron_density_of_states_mass_mₑ": 0.97, "effective_density_of_conduction_states_at_300_K_per_cm3": 2.4e+19, "conduction_bottom_at": "Γ", "distance_to_the_next_conduction_band_eV": 0.64, "hole_mass_mₑ": 2.1, "hole_masses_by_direction_mₑ": {"at 2° from [110]": 1.2, "at 19° from the normal to the ab plane": 2.3, "at 19° from [1−10]": 6.5}, "hole_density_of_states_mass_mₑ": 3.5, "effective_density_of_valence_states_at_300_K_per_cm3": 1.7e+20, "valence_top_at": "near k = (0.22, −0.2, 0.16)", "distance_to_the_next_valence_band_eV": 0.01}, "structure": {"cell": {"a": 8.154, "b": 8.168, "c": 8.165, "alpha": 109.5, "beta": 109.37, "gamma": 109.36}, "sites": [["Ti", "1a", 0, 0, 0], ["Ti", "1a", 0.0056, 0.5162, 0.4917], ["Ti", "1a", 0.0365, 0.2828, 0.8216], ["Ti", "1a", 0.2063, 0.2576, 0.5339], ["Ti", "1a", 0.2538, 0.0481, 0.7767], ["Ti", "1a", 0.2662, 0.5617, 0.311], ["Ti", "1a", 0.2936, 0.842, 0.0418], ["Ti", "1a", 0.452, 0.8022, 0.7549], ["Ti", "1a", 0.4885, 0.578, 0.0713], ["Ti", "1a", 0.5061, 0.0873, 0.5849], ["Ti", "1a", 0.5548, 0.3083, 0.3308], ["Ti", "1a", 0.7124, 0.7597, 0.5384], ["Ti", "1a", 0.7344, 0.0469, 0.2755], ["Ti", "1a", 0.7615, 0.5444, 0.7843], ["Ti", "1a", 0.7973, 0.3454, 0.0397], ["Ti", "1a", 0.97, 0.8103, 0.2512], ["O", "1a", 0.0169, 0.2776, 0.0603], ["O", "1a", 0.2433, 0.5927, 0.0566], ["O", "1a", 0.2844, 0.0965, 0.0655], ["O", "1a", 0.4779, 0.3268, 0.5606], ["O", "1a", 0.7028, 0.5421, 0.0168], ["O", "1a", 0.714, 0.7852, 0.7992], ["O", "1a", 0.7634, 0.8226, 0.3374], ["O", "1a", 0.9756, 0.2769, 0.5618], ["N", "1a", 0.0228, 0.7723, 0.0211], ["N", "1a", 0.0257, 0.5976, 0.2978], ["N", "1a", 0.2022, 0.7776, 0.7506], ["N", "1a", 0.2122, 0.0001, 0.5129], ["N", "1a", 0.2598, 0.5072, 0.5222], ["N", "1a", 0.2997, 0.3275, 0.8286], ["N", "1a", 0.4763, 0.4984, 0.2737], ["N", "1a", 0.4891, 0.8248, 0.5161], ["N", "1a", 0.5156, 0.0425, 0.3258], ["N", "1a", 0.5268, 0.0944, 0.8419], ["N", "1a", 0.5271, 0.8128, 0.0147], ["N", "1a", 0.7419, 0.2751, 0.2396], ["N", "1a", 0.7944, 0.3191, 0.7808], ["N", "1a", 0.7976, 0.5584, 0.5655], ["N", "1a", 0.9727, 0.0123, 0.7395], ["N", "1a", 0.9886, 0.0617, 0.2469]], "relaxed_in": "r²SCAN", "starting_structure": "a calculated one from the Materials Project"}, "ground_state": {"method": "r²SCAN", "program": "dft", "energy_above_hull_meV_per_atom": 62, "magnetic_order": "none"}, "run_times": {"this_property": ["r²SCAN single point with band energies, 6 runs (40 atoms, 3×3×3 k-mesh): from 13 s (bands at 1 k-point) to 2.5 min (bands at 320 k-points) on 16 vCPUs (AMD EPYC), summing to 8.7 min.", "BoltzTraP2, band interpolation and Boltzmann transport (40 atoms, 5 bands, 586 irreducible k-points): 5 s on 4 vCPUs (Intel Xeon).", "Together these used 2.3 vCPU-hours."]}}